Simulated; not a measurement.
{"formula": "Sc6HfIn5", "space_group": "Immm", "property": "relaxed structure and formation energy", "method": {"name": "r²SCAN", "program": "dft", "known_error": "On alloys and other crystals with few anions or none in our tests, it missed measured formation enthalpies by 0.05 eV per atom and volumes by 1.5% on average. Its competing phases and elements may have used any of our builds. Put on one zero, their energies agreed within 0.13 meV per atom in nine of ten, but about one magnetic run in fifty ended in another state."}, "notes": ["A learned potential took the relaxation's first steps, and DFT finished it. No distortion of lower symmetry was looked for, except any that an order of spins or orbitals brings, so the crystal may be unstable against one.", "The values with spin–orbit coupling rest on a further run, with no atom moved and the spins started along c. All the others leave it out.", "The hull is built from a list of measured and predicted phases of these elements, in the same method. Most of those were relaxed by a learned potential and then loosely by DFT, which in a few left the potential's cell as it was.", "In our tests the cohesive energies of 22 transition metals missed by 0.4 eV per atom on average, and a compound carries its elements' errors in proportion.", "The states at the Fermi level are averaged over about 0.1 eV.", "A label such as Sc1 counts that element's sites, in the structure's order.", "The formation energy is relative to hcp Sc (ferromagnetic in r²SCAN, unlike the real metal; the moments lower that metal by about 40 meV per Sc atom), hcp Hf and tetragonal In.", "Our list of phases has no other structure of this formula, so none was compared."], "caution": "Some of these results are doubtful; see the notes after them.", "structure": {"cell": {"a": 4.614, "b": 8.357, "c": 14.028}, "sites": [["Sc", "4g", 0, 0.2595, 0], ["Sc", "8l", 0, 0.2466, 0.332], ["Hf", "2b", 0, 0.5, 0.5], ["In", "2c", 0.5, 0.5, 0], ["In", "4i", 0, 0, 0.1544], ["In", "4j", 0.5, 0, 0.3291]], "relaxed_in": "r²SCAN", "before_relaxation": {"source": "a calculated one from the Alexandria database", "space_group": "Immm", "cell": {"a": 4.634, "b": 8.363, "c": 14.037}, "sites": [["Sc", "4g", 0, 0.2587, 0], ["Sc", "8l", 0, 0.2471, 0.3337], ["Hf", "2b", 0, 0.5, 0.5], ["In", "2c", 0.5, 0.5, 0], ["In", "4i", 0, 0, 0.1552], ["In", "4j", 0.5, 0, 0.3286]]}}, "values": {"formation_energy_eV_per_atom": -0.432, "energy_above_hull_meV_per_atom": 58, "cohesive_energy_eV_per_atom": 3.98, "band_gap_eV": 0.0, "states_at_fermi_level_per_eV_per_atom": 0.69, "unenhanced_sommerfeld_coefficient_mJ_per_K2_per_mol_of_atoms": 1.63, "density_g_per_cm3": 6.28, "volume_Å3_per_atom": 22.54, "magnetic_order": "ferromagnetic", "kind_of_order_is_decided_in_this_method": true, "net_moment_μB_per_formula_unit": 2.76, "formation_energy_with_spin_orbit_eV_per_atom": -0.436, "band_gap_with_spin_orbit_eV": 0.0, "states_at_fermi_level_with_spin_orbit_per_eV_per_atom": 0.7, "dimensions_of_bonding": 3, "is_polar": false, "nearest_neighbours_Å": {"Sc–In": 3.06, "Hf–In": 3.16}, "neighbours": {"Sc1": "6 In (4 at 3.06 and 2 at 3.13 Å), 2 Hf at 3.17 Å and 4 Sc at 3.30 Å [cuboctahedron]", "Sc2": "7 In at 3.09 to 3.23 Å, 1 Hf at 3.17 Å and 4 Sc (2 at 3.26 and 2 at 3.30 Å) [cuboctahedron]", "Hf": "4 In at 3.16 Å and 8 Sc at 3.17 Å [cuboctahedron]", "In1": "8 Sc (4 at 3.06 and 4 at 3.13 Å) and 4 In at 3.33 Å [cuboctahedron]", "In2": "8 Sc (2 at 3.06, 4 at 3.14 and 2 at 3.23 Å), 2 Hf at 3.16 Å and 2 In at 3.37 Å [cuboctahedron]", "In3": "8 Sc (4 at 3.09, 2 at 3.10 and 2 at 3.13 Å) and 4 In (2 at 3.33 and 2 at 3.37 Å) [cuboctahedron]"}, "lowest_mixture_of_other_formulas": [{"formula": "ScIn", "space_group": "P4/mmm", "share_of_atoms": 0.667, "formation_energy_eV_per_atom": -0.556, "structure_is_from": "the Materials Project"}, {"formula": "Sc2In", "space_group": "P6_3/mmc", "share_of_atoms": 0.25, "formation_energy_eV_per_atom": -0.477, "structure_is_from": "the Materials Project"}, {"formula": "Hf", "share_of_atoms": 0.083}], "energy_above_that_mixture_meV_per_atom": 58}, "notes_on_the_results": {"notes": ["DFT often gives a metal weak moments that the real one lacks, so this one's may not be real."]}, "run_times": {"relaxation_and_ground_state": ["The learned potential PET-MAD, first guess at the structure, which DFT may not use (12 atoms): 11 s on 4 vCPUs (AMD EPYC).", "r²SCAN single point, 8 runs (12 atoms): from 15 s (120 k-points, light settings) to 63 s (120 k-points, spin-polarised, light settings) on 4 vCPUs (AMD EPYC), summing to 5.4 min.", "r²SCAN single point, 11 runs (spin-polarised): from 14 s (12 atoms, 180 k-points, light settings) to 66 s (24 atoms, 162 k-points) on 16 vCPUs (AMD EPYC), summing to 5.5 min.", "r²SCAN relaxation, 2 runs (spin-polarised, 5 steps): 25 s (12 atoms, 135 k-points) and 88 s (24 atoms, 162 k-points) on 16 vCPUs (AMD EPYC).", "r²SCAN single point with band energies (12 atoms, 324 k-points, bands at 135 k-points, spin-polarised): 42 s on 16 vCPUs (AMD EPYC).", "r²SCAN single point with density of states (12 atoms, 80 k-points, 640-point k-mesh for the density of states, spin-polarised): 31 s on 16 vCPUs (AMD EPYC).", "r²SCAN+SOC single point with density of states (12 atoms, 80 k-points, 640-point k-mesh for the density of states): 94 s on 16 vCPUs (AMD EPYC).", "Together these used 3.1 vCPU-hours."]}}